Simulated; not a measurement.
{"formula": "GaBr3", "space_group": "P2_1/c", "property": "relaxed structure and ground state", "method": {"name": "BEEF-vdW", "program": "VASP 6.6.1", "in_general": "The crystal is relaxed with density functional theory in VASP, a plane-wave PAW code, using BEEF-vdW, a nonlocal van der Waals functional that was trained on molecules, solids and surfaces, with spin. DFT starts from a learned potential's guess (PET-MAD or PET-OMat) where that lies near the starting structure, and from the starting structure too where the guess goes far. A few collinear magnetic orders are tried wherever a moment survives, and the relaxation keeps the starting symmetry unless such an order lowers it. All this is at 0 K, for perfectly ordered crystals, without zero-point energy, spin–orbit coupling or a Hubbard U. VASP gives the energies, forces and stresses, and our own optimiser moves the atoms and the cell, with the stress corrected for the finite cutoff."}, "values": {"volume_Å3_per_atom": 38.74, "density_g_per_cm3": 3.32, "formation_energy_eV_per_atom": -0.852, "band_gap_eV": 3.13, "least_direct_gap_eV": 3.15, "magnetic_order": "none"}, "structure": {"cell": {"a": 9.328, "b": 5.998, "c": 11.656, "beta": 108.13}, "sites": [["Ga", "4e", 0.1964, 0.004, 0.0489], ["Br", "4e", 0.0018, 0.7144, 0.3899], ["Br", "4e", 0.3196, 0.2582, 0.456], ["Br", "4e", 0.3246, 0.7289, 0.7039]], "relaxed_in": "BEEF-vdW", "starting_structure": "a measured one from the Crystallography Open Database", "before_relaxation": {"space_group": "P2_1/c", "cell": {"a": 8.874, "b": 5.637, "c": 11.006, "beta": 107.81}, "sites": [["Ga", "4e", 0.2005, 0.0022, 0.0496], ["Br", "4e", 0.0014, 0.7233, 0.385], ["Br", "4e", 0.3276, 0.2485, 0.4531], ["Br", "4e", 0.3297, 0.7439, 0.7096]]}}, "measured": ["Measured at an unlisted temperature: a = 8.874 Å, b = 5.637 Å, c = 11.006 Å and β = 107.81° (Zeitschrift für Kristallographie 219, 88, 2004; COD 8103998). The relaxed volume is 18.2% larger. In the measured cell, the relaxed fractional coordinates put every atom within 0.11 Å of its measured place. One Ga atom's 4 nearest Br in the measured crystal lie at a mean of 2.36 Å, and in the relaxed one the same atoms lie at a mean of 2.41 Å. Either the calculation or the measurement may be at fault, since published coordinates are often much less sure than the cell."], "notes_on_the_results": {"notes": ["Relaxed GaBr₃: space group P2_1/c, 16 atoms in the primitive cell, 38.74 Å³ per atom, 3.32 g/cm³", "Neighbours: Ga has 4 Br (2 at 2.30 and 2 at 2.52 Å) [GaBr₄ tetrahedron, angles 93 to 122°]. Br1 has 2 Ga at 2.52 Å (87° apart). Br2 has 1 Ga at 2.30 Å. Br3 has 1 Ga at 2.30 Å. The shortest Ga–Ga distance is 3.48 Å.", "The strongest bonds, judged by their lengths, form separate Ga₂Br₆ groups, and the shortest contact between those is Br–Br at 4.15 Å.", "Formation energy: −0.852 eV per atom, from α-Ga (space group Cmce) and solid Br₂ (space group Cmce).", "Magnetism: no moments survive from a start with parallel spins.", "Band gap (BEEF-vdW): 3.13 eV, indirect, from the zone-boundary point k = (0.5, 0.5, 0) to Γ. The least direct gap is 3.15 eV, at Γ. Here k is in the reciprocal axes of the conventional cell."]}, "run_times": {"this_calculation": ["VASP, BEEF-vdW single point (16 atoms, 12 k-points, spin-polarised, light settings): 72 s on 32 vCPUs (AMD EPYC).", "The learned potential PET-OMat, finite-difference Hessian to precondition DFT's relaxation, 2 runs (16 atoms): 11 s each on 4 vCPUs (AMD EPYC).", "VASP, BEEF-vdW relaxation, 2 runs (16 atoms): 3.7 min (12 k-points, 5 steps) and 4.6 min (36 k-points, 3 steps) on 32 vCPUs.", "VASP, BEEF-vdW single point with band energies (16 atoms, 18 k-points, bands at 66 k-points): 3.2 min on 32 vCPUs (AMD EPYC).", "Together these used 6.8 vCPU-hours."]}}